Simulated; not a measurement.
{"formula": "CdTe", "space_group": "F-43m", "property": "the elastic constants, and the bulk, shear and Young's moduli", "method": {"name": "small strains, starting from the crystal as relaxed in OFR2", "program": "VASP 6.6.1", "run_in": "OFR2", "as_run": ["VASP strained the relaxed crystal, in OFR2."], "in_general": "The cell is strained slightly along each independent direction, its atoms are relaxed, and the elastic constants are read from the stresses, in the ground state's own method and magnetic order. The moduli are Hill's means for a dense polycrystal at 0 K. They say how a perfect crystal gives at first, and nothing of when it yields or breaks. Our DFT code, VASP or ABINIT gives the forces and stresses, and our own scripts fit the constants to them. Outside our DFT code they also relax the atoms, and they correct VASP's stress for its cutoff."}, "notes": ["VASP strained the relaxed crystal, in OFR2."], "values": {"bulk_modulus_in_GPa": 41, "shear_modulus_in_GPa": 14, "Young's_modulus_in_GPa": 37}, "structure": {"cell": {"a": 6.494}, "sites": [["Cd", "4a", 0, 0, 0], ["Te", "4c", 0.25, 0.25, 0.25]], "relaxed_in": "OFR2", "starting_structure": "a measured one from the Crystallography Open Database"}, "notes_on_the_results": {"notes": ["Elastic constants in GPa (atoms relaxed under strains of about 1%): C₁₁ = 52.4, C₁₂ = 36.0, C₄₄ = 19.3.", "A polycrystal, by Hill's mean: bulk modulus 41.5 GPa, shear modulus 13.7 GPa, Young's modulus 37.0 GPa, Poisson's ratio 0.35."]}, "run_times": {"this_calculation": ["The learned potential PET-OMat, finite-difference Hessian to precondition DFT's relaxation, 2 runs (2 atoms): 8 to 14 s each on 4 vCPUs (Intel Xeon).", "VASP, OFR2 relaxation in a fixed cell for the elastic constants, 2 runs (2 atoms, 9×9×9 k-mesh, 3 steps): 4.2 to 6.8 min each on 16 vCPUs (AMD EPYC).", "Together these used 3.0 vCPU-hours."]}}